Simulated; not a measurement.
{"formula": "Fe3Co2Rh", "space_group": "P4/mmm", "property": "magnetocrystalline anisotropy and orbital moments", "method": {"name": "r²SCAN with spin–orbit coupling, in the projected form, by second variation, summed by tetrahedra", "program": "dft", "known_error": "On 20 ferromagnetic metals in our tests, given their measured structures and orders, it had the measured easy direction for 16 and the anisotropy constant within a factor of two for 10, but another order can reverse its sign. r²SCAN has no unique form for spins that can tilt. On 60 random magnets with small cells, in the DFT code but with smearing, older PAW data and coarser k-meshes, the spin–orbit part in its multicollinear form, which we trust less, differed from the projected form's by a median of 21%, and had the other sign for 6. In the projected form, second variation came within 10% of self-consistent runs for 56 of the 58 of those that had both."}, "notes": ["The anisotropy field is 2K/M, the magnetic hardness is √(K/μ₀M²), and the bound on the energy product is for a coercivity as large as that field.", "The anisotropy is for 0 K, and includes the dipolar energy. We haven't tested the orbital moments against measurements.", "An element's sites are numbered as they come in the structure.", "The remaining notes are on the crystal's structure and ground state.", "r²SCAN puts the magnetic metals Cr, Fe and Co too low in energy beside many of their compounds, so one that has been made can seem unstable, most of all where that element is among its competing phases.", "r²SCAN can give a metal moments that are too large, or that the real one lacks, and can choose the wrong order."], "caution": "The crystal's structure or ground state is in some doubt; see the notes after the results.", "values": {"anisotropy_constant_MJ_per_m3": 0.089, "anisotropy_energy_meV_per_magnetic_atom": 0.0081, "easy_axis": "c", "direction_is_clear_of_the_k_point_error": true, "anisotropy_field_T": 0.099, "magnetic_hardness_parameter": 0.15, "bound_on_the_energy_product_kJ_per_m3": 170, "spin_magnetisation_T": 2.25, "orbital_moments_μB": {"spins along c": {"Fe1": 0.056, "Fe2": 0.06, "Co": 0.065, "Rh": 0.06}, "spins along a": {"Fe1": 0.057, "Fe2": 0.06, "Co": 0.065, "Rh": 0.064}}}, "structure": {"cell": {"a": 2.888, "c": 8.715}, "sites": [["Fe", "1a", 0, 0, 0], ["Fe", "2g", 0, 0, 0.3196], ["Co", "2h", 0.5, 0.5, 0.1618], ["Rh", "1d", 0.5, 0.5, 0.5]], "relaxed_in": "r²SCAN", "starting_structure": "a calculated one from the Alexandria database"}, "ground_state": {"method": "r²SCAN", "program": "dft", "energy_above_hull_meV_per_atom": 9, "magnetic_order": "ferromagnetic"}, "notes_on_the_results": {"notes": ["Spin–orbit coupling is added to the collinear state by second variation. In r²SCAN the spin moments within atomic spheres are Fe1 3.13, Fe2 3.25, Co 1.99, Rh 1.02 μB. The magnetic atoms are taken to be those of Fe1, Fe2 and Co.", "The easy axis is c. Spins at right angles to it, along a, cost 0.0081 meV per magnetic atom more, so K = 0.089 MJ/m³, to within about 0.044 from the k-points and how they are summed.", "In meV per magnetic atom, the energy along a less that along c is made of +0.0172 from spin–orbit coupling in second variation with smearing, −0.0045 from removing the smearing and −0.0046 from the dipolar fields between the atoms (without a sample's shape). Half the change in each element's spin–orbit energy is Fe −0.0139, Co −0.0073, Rh +0.0374. That splits what two elements cause together equally between them, and would add up to the first part if second order were exact.", "Orbital moments are means over a site's atoms, projected on orthogonalised (Löwdin) atomic orbitals, in second variation, and positive where parallel to the atom's spin.", "The dipolar part is summed over the spin density of the run without spin–orbit coupling. It leaves out each atom's field on itself, taking an atom to be all the points that lie nearest to it. With touching spheres as the atoms, it would be −0.0045 meV per magnetic atom, in place of −0.0046.", "In its projected form, r²SCAN sees the spin density only along the direction that is being tested, so a tilt of the spins away from that direction has no exchange field.", "The finest k-mesh has 3,888 points. The directions' energies are summed on it by tetrahedra, which have no smearing but converge more slowly with the k-mesh. The density, the spin and orbital moments and the elements' shares have a Gaussian smearing of 0.1 eV. The PAW data and the cutoff, of 561 eV, are the defaults of the DFT code.", "The remaining notes are on the crystal's structure and ground state.", "The ground state leaves out spin–orbit coupling, which is strong on Rh, and can change or remove the moments, and with them the order and any gap."]}, "run_times": {"this_property": ["r²SCAN single point (6 atoms, 486 k-points, spin-polarised): 11 s on 4 vCPUs (Intel Xeon).", "NumPy and SciPy, dipolar sum over the spin density: 2 s on 4 vCPUs (Intel Xeon).", "r²SCAN single point with force-theorem magnetic anisotropy, continued from the converged state (6 atoms, 486 k-points, 3,888-point k-mesh for the non-self-consistent bands, spin-polarised): 1.7 min on 4 vCPUs (Intel Xeon).", "Together these used 7.6 vCPU-minutes."]}}